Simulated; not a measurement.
{"formula": "Ti2CrIn", "space_group": "P4/mmm", "property": "optical response and colour of a metal", "method": {"name": "r²SCAN", "program": "dft", "known_error": "In our tests on 21 metals, its reflectance near 633 nm missed the measured one by 4 percentage points in the median, but by 19 to 28 in copper, TiN and AuAl₂, and in an earlier test by 38 in VN."}, "notes": ["The spectrum is that of independent particles, without local fields or spin–orbit coupling. The free electrons' damping isn't calculated, but taken as 0.1 eV. The transitions between bands are smeared by 0.1 eV, and their lifetimes, which would smooth peaks and dips, are left out.", "A reflectance is a flat surface's at normal incidence, and the colour is that of its mirror reflection in daylight. They and ε are means over polarisations. The film is free-standing and has that mean ε, and the sunlight is AM1.5G. The sphere is far smaller than the wavelength, and a value for a range is a mean over photon energy.", "These are the figures of the magnetic order that is given, and can change much with that order. The plasma energy and colour can be far off if the moments are false.", "The lowest plasmon is taken as the first energy at which ε₁ rises through zero with an ε₂ under 2, or under 5 if that zero is sharp. The strongest peak of energy loss can lie far higher. Over 8 eV ε₁ often grazes zero, so the plasmon can be many eV wide, and another zero could have counted. Its energy hasn't been tested against measurement.", "The remaining notes are on the crystal's structure and ground state.", "r²SCAN puts the magnetic metals Cr, Fe and Co too low in energy beside many of their compounds, so one that has been made can seem unstable, most of all where that element is among its competing phases.", "r²SCAN can give a metal moments that are too large, or that the real one lacks, and can choose the wrong order."], "values": {"unscreened_plasma_energy_of_free_electrons_eV": 2.96, "least_unscreened_plasma_energy_over_polarisations_eV": 1.4, "polarisation_of_plasmon_and_onset": "across c", "lowest_plasmon_eV": 14.44, "interband_onset_eV": null, "reflectance_percent": {"450 nm": 54, "550 nm": 55, "633 nm": 52, "650 nm": 51}, "permittivity_at_633_nm": {"ε1": 15, "ε2": 24}, "interband_ε2": {"0.5 eV": 32, "0.75 eV": 27, "1 eV": 23, "1.25 eV": 23, "1.5 eV": 25, "2 eV": 25, "3 eV": 23, "5 eV": 8.6}, "colour_CIELAB": {"L*": 79, "a*": -2, "b*": 0, "C*": 2}, "sunlight_absorbed_by_an_opaque_piece_percent": 46, "daylight_through_a_10_nm_film_percent": 16, "width_of_hyperbolic_range_eV": 0.0, "absorption_of_a_small_sphere_in_water_um2_per_um3": {"400 to 700 nm": 8.9, "700 to 1350 nm": 3.8}, "mean_interband_ε2_from_800_to_2500_nm": 25}, "structure": {"cell": {"a": 3.188, "c": 6.493}, "sites": [["Ti", "2g", 0, 0, 0.2097], ["Cr", "1c", 0.5, 0.5, 0], ["In", "1d", 0.5, 0.5, 0.5]], "relaxed_in": "r²SCAN", "starting_structure": "a calculated one from the Alexandria database"}, "ground_state": {"method": "r²SCAN", "program": "dft", "energy_above_hull_meV_per_atom": 35, "magnetic_order": "antiferromagnetic"}, "notes_on_the_results": {"notes": ["The free electrons' plasma energy is 2.96 eV (3.5 across c and 1.4 along c). The plasmon is given for light polarised across c, where the crystal conducts best. That polarisation's ε₁ first rises through zero at 0.63 eV, but with an ε₂ of 26 that is too damped to count as a plasmon. The lowest zero that is sharp, or has little loss, is the plasmon at 14.44 eV.", "Up to 8 eV, the mean ε₂ of the transitions between bands has a local peak of 28 at 2.2 eV. For light polarised across c, the ε₂ of the transitions between bands is already over 1 at 0.3 eV, the lowest energy that is looked at, so no onset is given. A clear window, in which it stays under 1 just above the plasmon, is looked for only where the plasmon lies under 5 eV.", "The absorption of a small sphere of it in water has no strong, clear peak between 0.5 and 5 eV, but rises to 57 μm² per μm³ by 5 eV. The sphere's plasmon needs ε₁ near −3.5 and a small ε₂.", "From 0.3 eV, the lowest energy that is looked at, to 0.63 eV, ε₁ is negative for one polarisation and positive for another. But to count as hyperbolic it has to be larger in size than ε₂ in both, and no such range is 0.05 eV wide. Within that stretch it comes nearest at 0.30 eV, where ε is −73 + 77i across c and 51 + 35i along c."]}, "run_times": {"this_property": ["r²SCAN single point with independent-particle optics (8 atoms, 1,734 k-points, 867-point k-mesh for the optics, 122 bands, k·p interpolation between the k-points, spin-polarised): 65 s on 16 vCPUs (AMD EPYC)."]}}